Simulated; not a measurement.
{"formula": "Bi2O2Se", "space_group": "C2/c", "property": "point defect", "of": {"defect": "interstitial H"}, "method": {"name": "DD-RSH-CAM supercell at one k-point, with the atoms held where r²SCAN+rVV10 left them after a search in PBEsol, and corrected for its size", "program": "VASP 6.6.1, with our DFT code for the band gap and the permittivities, and pydefect 0.10.1 for the correction", "known_error": "Hydrogen's levels were 0.13 eV from measured ones on average in eight semiconductors."}, "notes": ["Charges from +1 to −1 were calculated, in a supercell of 50 atoms whose images lie 9.7 Å apart. There, at one mean-value k-point, away from Γ, VASP relaxed eleven defect structures with PBEsol, and then, with r²SCAN+rVV10, the best at each charge that the defect held. A relaxation stops, often at its first step in the second functional, once it is predicted to gain under 4 meV more in the first or 8 meV in the second, and that gain is counted. One that runs out of steps may have up to 50 meV left. The size correction (after Kumagai and Oba) uses a static permittivity of 26 to 99 by axis.", "Only its likeliest places were calculated, so a lower one may have been missed. Only the nearest neighbours are listed, so longer bonds may be left out.", "The remaining notes are on the crystal's structure and ground state.", "Without spin–orbit coupling, the gap in r²SCAN+rVV10 of a compound of Pb, Bi or Po can be far wider than the real one, as it is in PbTe and Bi₂Te₃.", "With spin–orbit coupling a gap in r²SCAN+rVV10 is usually too narrow, so it needn't be nearer the real one than the gap without."], "caution": "Some of these results are doubtful; see the notes after them.", "values": {"host_band_gap_eV": 1.65, "stable_charges": [1, 0], "transition_levels": [{"charges": "+1/0", "above_valence_band_eV": 1.65, "below_conduction_band_eV": 0.0, "kind": "shallow donor"}]}, "structure": {"cell": {"a": 9.985, "b": 6.789, "c": 6.963, "beta": 123.51}, "sites": [["Bi", "8f", 0.1355, 0.1845, 0.1679], ["O", "8f", 0.1146, 0.0965, 0.4808], ["Se", "4e", 0, 0.576, 0.25]], "relaxed_in": "r²SCAN+rVV10", "starting_structure": "a calculated one from the Alexandria database"}, "ground_state": {"method": "r²SCAN+rVV10", "program": "our DFT code", "energy_above_hull_meV_per_atom": 127, "magnetic_order": "none"}, "repeats": [{"of": "the study of a defect in DD-RSH-CAM", "report": ["Our DFT code repeated one DD-RSH-CAM run for each charge that counts, on the structure that was picked from VASP's runs, with its own PAW files. Counting from the valence-band top, it has (+1/0) shallow, under 0.01 eV from the conduction-band bottom by a hydrogen-like model (shallow, under 0.01 eV from the conduction-band bottom by a hydrogen-like model). VASP's values are in brackets. Any hydrogen-like estimate comes from our DFT code's own mass. The gap, the step from the supercell's k-point to the true valence-band top and the permittivity weren't repeated. Our DFT code's orbitals weren't examined, so VASP's runs decide which states count. A shallow level is a hydrogen-like estimate, and the search for a deeper state wasn't repeated.", "VASP finds no acceptor level, and the states that our DFT code repeated give none.", "The repeat doesn't remove any doubt that the notes give."], "run_times": {"this_calculation": ["Our DFT code, DD-RSH-CAM single point, 3 runs (1 k-point): from 2.1 min (51 atoms, charged cell) to 4.0 min (50 atoms) on 16 vCPUs, summing to 9.3 min.", "pydefect, finite-size charge corrections, 2 runs: 3 s each on 4 vCPUs (AMD EPYC).", "Our DFT code, r²SCAN+rVV10 single point with band energies (10 atoms, 100 k-points, bands at 26 k-points): 17 s on 4 vCPUs (Intel Xeon).", "Together these used 2.5 vCPU-hours."]}}], "notes_on_the_results": {"notes": ["VASP then ran DD-RSH-CAM on three of the defect's structures and on the perfect cell, with the atoms held. Those are the states that were stable in r²SCAN or might become so, and the hybrid hasn't tested any other charge. The valence-band top is the perfect cell's highest level, moved by r²SCAN's step from its k-point to the true top, and the gap of 1.6 eV is DD-RSH-CAM's by our DFT code. These values leave out spin–orbit coupling, which narrows the ground state's gap by 0.18 eV. DD-RSH-CAM's share of exact exchange falls from 100% at short range to 10% at long range, which is the inverse of the crystal's electronic permittivity, and is half way between at 0.4 Å.", "As the Fermi level rises through the gap, the defect's charge goes from +1 to 0. (+1/0) is shallow: no deeper state of its electron was found, and a hydrogen-like model with a calculated band mass of 0.31 free-electron masses binds it by under 0.01 eV. No negative state was found to be stable in the gap (though the crossing (+1/−1) lies only 0.40 eV inside the conduction band).", "Counting from the valence-band top, the study from r²SCAN+rVV10's energies, in HSE06's gap of 1.6 eV, has (+1/0) shallow, under 0.01 eV from the conduction-band bottom by a hydrogen-like model.", "At a charge of +1, it has 1 O at 0.99 Å.", "In DD-RSH-CAM some of the charge is in a band at a charge of 0, so that state is left out.", "These further numbers aren't settled. A state at a charge of 0 isn't counted, since some of the charge is in a band. If it is counted, then by DD-RSH-CAM's own states, at +1, 0 and −1, (+1/0) lies 0.20 eV inside the conduction band. The energy of so spread an electron depends on the cell. At its one k-point, the perfect crystal's lowest empty level lies 0.31 eV above the conduction-band bottom, and the electron gains up to 0.18 eV by exchange with itself.", "A shallow level's depth isn't the hybrid's own, since the model takes its mass and permittivity from the study in r²SCAN. In our tests on nine oxides of Zn, Cd or main-group metals, DD-RSH-CAM's gap was always wider than the measured one, by 0.7 eV on average. So this gap may be too wide, and levels may lie nearer one edge or both than is given.", "The remaining notes are on the crystal's structure and ground state.", "The crystal lies 127 meV per atom above another structure of this formula, one from the Materials Project in space group I4/mmm."]}, "run_times": {"this_property": ["Our DFT code, r²SCAN DFPT permittivity and Born charges with their ground state (10 atoms, 80 k-points, further k-points of its own for the field's response): 47 s on 16 vCPUs (AMD EPYC).", "Our DFT code, RPA@r²SCAN dielectric matrix at one q-point with its ground state (10 atoms, 4 k-points, 821 empty bands, 150 eV screening cutoff): 12 s on 16 vCPUs (AMD EPYC).", "Our DFT code, DD-RSH-CAM single point (10 atoms, 80 k-points): 70 s on 16 vCPUs (AMD EPYC).", "Our DFT code, DD-RSH-CAM's screened stand-in single point with band energies (10 atoms, 80 k-points, bands at 8 k-points): 2.5 min on 16 vCPUs (AMD EPYC).", "Our DFT code, r²SCAN single point, 2 runs (10 atoms): 6 s (48 k-points) and 16 s (6×6×6 k-mesh) on 4 vCPUs (AMD EPYC).", "Our DFT code, r²SCAN single point with band energies, 3 runs (10 atoms, 48 k-points): from 7 s (bands at 48 k-points) to 12 s (bands at 98 k-points) on 4 vCPUs (AMD EPYC), summing to 26 s.", "Our DFT code, HSE06 single point with band energies (10 atoms, 80 k-points, bands at 8 k-points): 2.4 min on 16 vCPUs (AMD EPYC).", "Our DFT code, r²SCAN single point with band energies (10 atoms, 100 k-points, bands at 4 k-points): 19 s on 4 vCPUs (AMD EPYC).", "Our DFT code, r²SCAN DFPT Γ-point phonons, permittivity and Born charges with their ground state (10 atoms, 80 k-points, further k-points of its own for the field's response): 72 s on 16 vCPUs (AMD EPYC).", "pydefect, finite-size charge corrections, 13 runs: 2 s each on 4 vCPUs, summing to 26 s.", "Its runs, timed or not, include those on the perfect crystal, and the semilocal search for the defect's structures."]}}